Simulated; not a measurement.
{"formula": "Mg8Ag6In", "space_group": "R-3", "property": "Bader charges", "method": {"name": "r²SCAN, with Bader's analysis of the density", "program": "our DFT code", "known_error": "In our tests on over 100 crystals, our DFT code's and VASP's mean charges of an element differed by 0.01 e in the median, and by about 0.3 e at most, in perchlorates, where our DFT code's match a calculation with all the electrons."}, "notes": ["Sites are numbered by element in the order of the structure's list, and are given only where an element's atoms differ by 0.05 e or more.", "A Bader charge is not an oxidation state: in a salt it's usually smaller, and in an alloy it also counts how the atoms share the space.", "Our own script averages the atoms' charges, and gives any maximum of the density on a bond between two like atoms of a non-metal or metalloid to those atoms.", "Electrons between the atoms, as in an electride, count as an atom's unless the density has a maximum there."], "structure": {"cell": {"a": 8.009, "c": 16.958}, "sites": [["Mg", "6c", 0, 0, 0.3326], ["Mg", "18f", 0.0003, 0.335, 0.7837], ["Ag", "18f", 0.0007, 0.3386, 0.9499], ["In", "3a", 0, 0, 0]], "relaxed_in": "r²SCAN", "starting_structure": "a calculated one from the Alexandria database"}, "values": {"mean_charges_e": {"Mg": 1.46, "Ag": -1.95, "In": 0.04}, "charges_of_unlike_sites_e": {"Mg1": 1.5, "Mg2": 1.44}, "mean_basin_volumes_Å3": {"Mg": 8.2, "Ag": 37.3, "In": 24.9}}, "ground_state": {"method": "r²SCAN", "program": "our DFT code", "energy_above_hull_meV_per_atom": 80, "magnetic_order": "none"}, "run_times": {"this_property": ["Our DFT code, r²SCAN single point with Bader charges (15 atoms, 324 k-points): 20 s on 16 vCPUs (Intel Xeon)."]}}